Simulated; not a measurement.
{"formula": "AlPS4", "space_group": "P-42c", "property": "Bader charges", "method": {"name": "r²SCAN+rVV10, with Bader's analysis of the density", "program": "our DFT code", "known_error": "In our tests on over 100 crystals, our DFT code's and VASP's mean charges of an element differed by 0.01 e in the median, and by about 0.3 e at most, in perchlorates, where our DFT code's match a calculation with all the electrons."}, "notes": ["A Bader charge is not an oxidation state: in a salt it's usually smaller, and in an alloy it also counts how the atoms share the space.", "Our own script averages the atoms' charges, and gives any maximum of the density on a bond between two like atoms of a non-metal or metalloid to those atoms.", "The remaining notes are on the crystal's structure and ground state.", "The gap in r²SCAN+rVV10 is typically 20 to 30% too narrow, by our tests."], "values": {"mean_charges_e": {"Al": 2.35, "P": 1.45, "S": -0.95}, "mean_basin_volumes_Å3": {"Al": 5.2, "P": 10.6, "S": 32.2}}, "structure": {"cell": {"a": 5.678, "c": 8.968}, "sites": [["Al", "2a", 0, 0, 0.25], ["P", "2b", 0.5, 0, 0.25], ["S", "8n", 0.2042, 0.2764, 0.6235]], "relaxed_in": "r²SCAN+rVV10", "starting_structure": "a calculated one from the Materials Project"}, "ground_state": {"method": "r²SCAN+rVV10", "program": "our DFT code", "energy_above_hull_meV_per_atom": 0, "magnetic_order": "none"}, "run_times": {"this_property": ["Our DFT code, r²SCAN+rVV10 single point with Bader charges (12 atoms, 150 k-points): 21 s on 4 vCPUs (Intel Xeon)."]}}